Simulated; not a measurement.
{"formula": "YCr0.25Mn0.75O3", "space_group": "Pnma", "property": "random alloy", "of": {"alloy": "YCr1-xMnxO3", "x": 0.75}, "method": {"name": "r²SCAN+U (U = 1 eV on Cr and 1.7 eV on Mn) on a special quasirandom cell of 80 atoms, at 0 K and without the entropy of mixing; the gap is HSE06's without spin–orbit coupling, from that cell's highest filled level to its lowest empty one", "program": "The DFT code, and icet 4.0 for the arrangement", "known_error": "In our tests on 44 magnetic insulators of 3d metals, HSE06 missed the measured gap, mostly an edge of absorption, by 0.7 eV on average, and was usually too wide."}, "notes": ["The gap is that of one small arrangement, whose outermost levels may lie on a few atoms, so it can differ in a larger cell.", "In our tests two codes' mixing energies differed by up to 1.3 meV per atom, which here would be 0.03 eV in the interaction parameter.", "HSE06 can hold up the moments of an open d shell, and open a false gap in a compound that is really a metal, or make a real gap far too wide.", "r²SCAN+U can choose the wrong magnetic order for an end member, or give one to a crystal that really has none.", "The cell holds only 4 Cr atoms, so it is a rough stand-in for a random alloy.", "The distances are means over each shared site's 6 nearest atoms.", "The formation energy is relative to hcp Y (ferromagnetic in r²SCAN, unlike the real metal; the moments lower that metal by about 40 meV per Y atom), Cr's fitted energy, Mn's fitted energy and O₂'s fitted energy."], "values": {"band_gap_eV": 1.91, "mixing_energy_meV_per_atom": 9.7, "interaction_parameter_eV_per_shared_site": 0.26, "formation_energy_eV_per_atom": -3.077, "net_spin_moment_μB_per_atom": 0.75, "mean_sizes_of_spin_moments_in_atomic_spheres_μB": {"Cr": 2.42, "Mn": 3.35}, "density_g_per_cm3": 5.64, "volume_Å3_per_atom": 11.25, "volume_above_vegards_law_percent": -0.2, "mean_nearest_neighbour_distances_Å": {"Cr–O": 2.0, "Mn–O": 2.02}}, "structure": {"cell": {"a": 5.723, "b": 7.462, "c": 5.268}, "sites": [["Y", "4c", 0.078, 0.25, 0.4815], [{"Cr": 0.25, "Mn": 0.75}, "4a", 0, 0, 0], ["O", "4c", 0.4617, 0.25, 0.6123], ["O", "8d", 0.1819, 0.5549, 0.6992]], "relaxed_in": "r²SCAN+U", "starting_structure": "one between the relaxed YCrO3 and YMnO3, both begun in the structure of YCrO3, which is a calculated one from the Materials Project"}, "ground_state": {"method": "r²SCAN+U", "program": "dft", "energy_above_hull_meV_per_atom": 15}, "notes_on_the_results": {"notes": ["Among measured and predicted phases the hull is of YMnO3 (P6_3cm) and YCrO3 (Pnma), and lies 5 meV per atom below the end members in this structure, from which the mixing energy is taken.", "The cell's spins were started in the ferromagnetic order that was found for YMnO3, with its ions' orbitals filled as in the end members. Another cell, which was started in YCrO3's order, gave a mixing energy of 15.4 meV per atom, at x = 0.75. No other start was tried, so a lower state may exist, and a real alloy's spins may be disordered. The mixing energy is taken from each end member's own lowest state, which for YCrO3 is antiferromagnetic.", "The structure is the supercell's average, in YCrO3's symmetry, and the atoms lie up to 0.12 Å from its sites. A learned potential took the relaxation's first steps, and DFT finished it."]}, "run_times": {"this_property": ["r²SCAN+U single point, 10 runs (20 atoms): from 11 s (54 k-points, light settings) to 18 s (54 k-points, spin-polarised) on 4 vCPUs (AMD EPYC), summing to 2.6 min.", "r²SCAN+U single point, 15 runs (spin-polarised): from 9 s (40 atoms, 3×3×3 k-mesh, light settings) to 24 s (40 atoms, 24 k-points, light settings) on 16 vCPUs, summing to 4.0 min.", "r²SCAN+U relaxation, 2 runs (20 atoms, 54 k-points, spin-polarised, 5 steps): 11 to 12 s each on 16 vCPUs (AMD EPYC).", "r²SCAN+U single point with band energies, 2 runs (20 atoms, 200 k-points, spin-polarised): 21 s (bands at 51 k-points) and 24 s (bands at 101 k-points) on 16 vCPUs (AMD EPYC).", "The learned potential PET-OMat, first guess at the structure, which DFT may not use (20 atoms): 12 s on 4 vCPUs (Intel Xeon).", "r²SCAN+U single point, 14 runs (20 atoms, spin-polarised): from 10 s (24 k-points, light settings) to 27 s (96 k-points, light settings) on 4 vCPUs, summing to 4.9 min.", "r²SCAN+U single point, 26 runs (spin-polarised): from 10 s (20 atoms, 90 k-points, light settings) to 5.2 min (80 atoms, 48 k-points) on 16 vCPUs (AMD EPYC), summing to 20 min.", "r²SCAN+U search for the lowest filling of the orbitals, 3 runs (20 atoms, 18 k-points, spin-polarised, light settings): 14 s to 2.5 min each on 4 vCPUs (Intel Xeon), summing to 3.0 min.", "r²SCAN+U relaxation, 7 runs (spin-polarised): from 19 s (20 atoms, 90 k-points, 6 steps) to 5.5 min (80 atoms, 3×3×3 k-mesh, 6 steps) on 16 vCPUs (AMD EPYC), summing to 13 min.", "r²SCAN+U single point with band energies, 6 runs (spin-polarised): from 17 s (20 atoms, 192 k-points, bands at 15 k-points) to 9.2 min (80 atoms, 48 k-points, bands at 46 k-points) on 16 vCPUs (AMD EPYC), summing to 25 min.", "The learned potential PET-OMat, relaxations of the shaken end members, with the choice of their supercell (80 atoms): 29 s on 4 vCPUs (Intel Xeon).", "icet and the learned potential PET-OMat, search for a special quasirandom structure, and its relaxation to start DFT from (80 atoms): 29 s on 4 vCPUs (Intel Xeon).", "HSE06 single point with band energies (80 atoms, 8 k-points, bands at 3 k-points, spin-polarised): 4.7 min on 32 vCPUs (AMD EPYC).", "Together these used 20 vCPU-hours.", "Its runs, timed or not, include those on its pure end members."]}}